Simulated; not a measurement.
{"title": "Zn dissolved in Nb", "series": ["Guests in Nb, between the sites", "Guests in Nb, on the host's site", "Zn in elemental metals, between the sites", "Zn in elemental metals, on the host's site"], "method": "Plane-wave PAW DFT in our DFT code, in a neutral periodic cell of the ideal crystal, of fixed size, at 0 K, with no zero-point energy or spin–orbit coupling. The learned potential PET-OMat-S 1.0 proposed starting structures, and gives none of the values. r²SCAN relaxed them with quicker settings: a 2×2×2 k-mesh, a smearing of 0.2 eV, coarser grids, larger cores for a host's late metals, and plane waves that fade out around 390 eV. r²SCAN's energies are single points at those structures, on a 5×5×5 mesh (interpolated from a coarser one) with that cutoff at 390 eV and a search for lower electronic and magnetic states, and are extrapolated from a smearing of 0.1 eV to none. PBEsol, RPBE and optB86b-vdW gave single points on the coarse mesh, with spin only where r²SCAN has moments and with those structures stretched to each one's own lattice, and take r²SCAN's correction for the mesh. As a second code, VASP repeated r²SCAN's single points on the coarse mesh, at 600 eV and with its own PAW datasets, and takes the same correction. It's left out where its run seems to have lost the guest's moment, or didn't converge.", "definitions": "A solution energy is that of putting one guest atom in the crystal, and is positive where that costs energy. The guest comes from hexagonal close-packed Zn. A removed host atom joins the host. A relaxation volume is by how much the defect would swell a free crystal, from the cell's pressure. The strain energy is roughly what that swelling would take off the solution energy, and hasn't been taken off. A route's highest saddle includes the making of any vacancy, and so is its activation energy in equilibrium, along its easiest direction. Routes and sites that aren't listed aren't compared, and may be lower.", "known_errors": "These solution energies haven't been checked against measurements. Fast diffusers' activation energies in Ti and Zr were on average 24% off the measured ones. That misses our mark for the values. In tests, a final mesh 1.6 times as dense moved 9 solution energies by 0.03 eV on average (0.9% of their size, and 0.06 eV at most). Cells of twice the size moved 15 solution energies by 0.05 eV on average (1.4% of their size, and 0.19 eV at most). VASP in our DFT code's place moved 9 solution energies by 0.01 eV on average (0.3% of their size, and 0.03 eV at most).", "host": {"name": "Nb", "structure": "body-centred cubic", "space_group": "Im-3m (229)", "r²SCAN lattice constants, Å": [3.304, 3.304, 3.304], "r²SCAN bulk modulus, GPa": 175, "supercell": "108 sites, at least 14.02 Å from their images"}, "sites": {"on the Nb site": {"solution energy, eV": {"r²SCAN": -0.04, "PBEsol": 0.03, "RPBE": 0.05, "optB86b-vdW": 0.02, "r²SCAN in VASP": -0.05}, "agreement": "r²SCAN, PBEsol, RPBE and optB86b-vdW put it from -0.04 to 0.05 eV, and differ on its sign.", "in r²SCAN": {"guest's nearest atoms' distances, Å": {"Nb": [2.87, 2.87, 2.87, 2.87, 2.87, 2.87, 2.88, 2.88, 3.28, 3.28, 3.28, 3.28, 3.28, 3.28]}, "guest's Bader charge, e": -0.72, "guest's Bader volume, Å³": 17.2, "guest's moment, μB": 0.0, "relaxation volume, Å³": -3.6, "those distances in the perfect crystal, Å": {"Nb": [2.86, 2.86, 2.86, 2.86, 2.86, 2.86, 2.86, 2.86, 3.3, 3.3, 3.3, 3.3, 3.3, 3.3]}, "guest's distance from the site, Å": 0.0, "largest move of a host atom, Å": 0.03, "strain energy of the fixed cell, eV": 0.0, "atoms around the guest (x y z from it, Å)": "Nb 1.66 1.66 1.66; Nb 1.66 1.66 -1.66; Nb -1.66 1.66 1.66; Nb -1.66 -1.66 1.66; Nb 1.66 -1.66 -1.66; Nb -1.66 -1.66 -1.66; Nb -1.66 1.66 -1.66; Nb 1.66 -1.67 1.66; Nb 3.28 0.00 0.00; Nb 0.00 3.28 0.00; Nb -3.28 0.00 0.00; Nb 0.00 -3.28 0.00; Nb 0.00 0.00 3.28; Nb 0.00 0.00 -3.28"}}, "added, as an interstitial": {"solution energy, eV": {"r²SCAN": 2.78, "PBEsol": 3.18, "RPBE": 3.02, "optB86b-vdW": 3.11, "r²SCAN in VASP": 2.79}, "agreement": "r²SCAN, PBEsol, RPBE and optB86b-vdW put it from 2.78 to 3.18 eV, a spread of 14% of r²SCAN's value.", "in r²SCAN": {"form": "The guest lies off the sites, 1.43 Å from the nearest. Empty or shared sites: Nb (1.4 Å from the guest), Nb (1.4 Å from the guest). An atom of Nb lies off the sites, 2.35 Å from the guest. An atom of Nb lies off the sites, 2.35 Å from the guest.", "guest's nearest atoms' distances, Å": {"Nb": [2.35, 2.35, 2.76, 2.76, 2.76, 2.77, 2.77, 2.77]}, "guest's Bader charge, e": -0.98, "guest's Bader volume, Å³": 16.2, "guest's moment, μB": 0.0, "relaxation volume, Å³": 21.6, "atoms around the guest (x y z from it, Å)": "Nb 1.35 1.36 -1.36; Nb -1.35 -1.36 1.36; Nb 0.83 -2.50 -0.83; Nb 2.50 -0.82 0.83; Nb -0.83 -0.83 -2.50; Nb -2.50 0.83 -0.83; Nb 0.83 0.83 2.51; Nb -0.83 2.51 0.83", "strain energy of the fixed cell, eV": 0.13}}}, "compared": {"lowest of these sites": {"r²SCAN": "Nb site", "PBEsol": "Nb site", "RPBE": "Nb site", "optB86b-vdW": "Nb site", "r²SCAN in VASP": "Nb site"}, "each route's highest saddle over the guest on its lowest site, eV": {"as an interstitial": {"r²SCAN": 2.96, "PBEsol": 3.29, "RPBE": 3.09, "optB86b-vdW": 3.23, "r²SCAN in VASP": 2.98}}}, "run_times": ["r²SCAN relaxation of the perfect supercell, in our DFT code (108 atoms): 98 s on 16 vCPUs (AMD EPYC).", "r²SCAN single points at the full cutoff, on the fine mesh with a search for lower electronic states, and on the coarse mesh, in our DFT code (108 atoms): 810 s on 16 vCPUs (AMD EPYC).", "single points in PBEsol, RPBE, optB86b-vdW, in our DFT code (108 atoms): 197 s on 8 vCPUs (AMD EPYC).", "relaxations of a reference crystal or molecule in each functional, in our DFT code, 4 runs (1 to 2 atoms): 5 to 12 s each on 8 vCPUs (AMD EPYC).", "a search for single sites' forms with the learned potential PET-OMat-S 1.0, which only proposes structures (108 atoms): 53 s on 4 vCPUs (AMD EPYC).", "r²SCAN relaxations of one site, in our DFT code (108 atoms): 137 s on 8 vCPUs (AMD EPYC 9755).", "r²SCAN single points at the full cutoff, on the fine mesh with a search for lower electronic states, and on the coarse mesh, in our DFT code, 3 runs (108 to 109 atoms): 34 to 40 s each on one H100.", "single points in PBEsol, RPBE, optB86b-vdW, in our DFT code, 2 runs (108 to 109 atoms): 11 to 20 s each on one H100.", "a search for forms and paths with the learned potential PET-OMat-S 1.0, which only proposes structures (109 atoms): 722 s on 8 vCPUs (AMD EPYC).", "a stretch of the search for the lowest path, which is many r²SCAN relaxations and elastic bands, in our DFT code (109 atoms): 522 s on one H100."]}